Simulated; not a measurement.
{"formula": "NH4Cl", "space_group": "P-43m", "property": "the elastic constants, and the bulk, shear and Young's moduli", "method": {"name": "small strains, starting from the crystal as relaxed in revPBE+D3", "program": "our DFT code", "run_in": "revPBE+D3", "as_run": ["Our DFT code strained the relaxed crystal, in revPBE+D3."], "in_general": "The cell is strained slightly along each independent direction, its atoms are relaxed, and the elastic constants are read from the stresses, in the ground state's own method and magnetic order. The moduli are Hill's means for a dense polycrystal at 0 K. They say how a perfect crystal gives at first, and nothing of when it yields or breaks. Our DFT code, VASP or ABINIT gives the forces and stresses, and our own scripts fit the constants to them. Outside our DFT code they also relax the atoms, and they correct VASP's stress for its cutoff.", "caveats": ["The moduli of chains, molecules or separate atoms can depend strongly on how dispersion forces are treated. In our tests on seven such crystals, rVV10 multiplied r²SCAN's bulk modulus by 1.0 to 2.1, most in a noble gas and least in those with hydrogen bonds.", "At room temperature it is cubic, with its NH₄ ions in two orientations at random. This is the cubic form that it takes when cold, in which they all have the same."]}, "notes": ["Our DFT code strained the relaxed crystal, in revPBE+D3.", "The moduli of chains, molecules or separate atoms can depend strongly on how dispersion forces are treated. In our tests on seven such crystals, rVV10 multiplied r²SCAN's bulk modulus by 1.0 to 2.1, most in a noble gas and least in those with hydrogen bonds."], "values": {"bulk_modulus_in_GPa": 27, "shear_modulus_in_GPa": 16, "Young's_modulus_in_GPa": 40}, "structure": {"cell": {"a": 3.8}, "sites": [["N", "1a", 0, 0, 0], ["H", "4e", 0.1579, 0.1579, 0.1579], ["Cl", "1b", 0.5, 0.5, 0.5]], "relaxed_in": "revPBE+D3", "starting_structure": "a calculated one from the Materials Project"}, "notes_on_the_results": {"notes": ["Elastic constants in GPa (atoms relaxed under strains of about 1%): C₁₁ = 48.6, C₁₂ = 16.2, C₄₄ = 16.0.", "A polycrystal, by Hill's mean: bulk modulus 27.0 GPa, shear modulus 16.1 GPa, Young's modulus 40.2 GPa, Poisson's ratio 0.25."]}, "run_times": {"this_calculation": ["Our DFT code, revPBE+D3 relaxation in a fixed cell for the elastic constants, 2 runs (6 atoms, 500 k-points, 5 steps): 5 to 7 s each on 4 vCPUs (AMD EPYC)."]}}